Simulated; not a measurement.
{"formula": "Cu2HgSiTe4", "space_group": "I-42m", "property": "vacancy", "of": {"defect": "Hg vacancy", "charge": 0}, "method": {"name": "r²SCAN+rVV10 supercell, relaxed in a fixed cell", "program": "dft", "known_error": "In 25 pure metals the vacancy's energy was 0.3 eV from the measured one on average and up to 1.1 eV off, and five vacancies other than O's in compounds with a gap were 0.2 to 1.1 eV too low; no alloy or metallic compound was checked, and of magnetic compounds only two oxides, whose O vacancies were 0.3 and 0.9 eV too high."}, "notes": ["It is in a supercell of 64 atoms that repeats every 12.2 Å.", "In the compound the chemical potential of Hg is at most its element's, and wherever it is lower, the vacancy costs less by as much.", "This functional tends to spread holes that may really be localised, with a distortion and a deep level, and no starting structure was made to localise a single one.", "Only the neutral defect was calculated, though in a crystal with a gap a charged one may cost less.", "The values leave out spin–orbit coupling.", "The remaining notes are on the crystal's structure and ground state.", "The ground state's two gaps alone don't show whether spin–orbit coupling has inverted the bands.", "r²SCAN+rVV10 puts Cu's and Ag's filled d levels too high, so such a compound's gap is typically 0.6 to 1.1 eV too narrow, and can close.", "With spin–orbit coupling a gap in r²SCAN+rVV10 is usually too narrow, unless the bands are inverted, so it needn't be nearer the real one than the gap without."], "caution": "Some of these results are doubtful; see the notes after them.", "structure": {"cell": {"a": 6.116, "c": 11.78}, "sites": [["Cu", "4d", 0, 0.5, 0.25], ["Hg", "2a", 0, 0, 0], ["Si", "2b", 0, 0, 0.5], ["Te", "8i", 0.2295, 0.2295, 0.3646]], "relaxed_in": "r²SCAN+rVV10", "starting_structure": "a calculated one from the Materials Project"}, "values": {"formation_energy_with_its_atom_put_in_its_element_eV": 0.52, "the_same_with_no_atom_moved_eV": 1.01, "element_as": "solid Hg (space group R-3m)", "change_of_net_moment_muB": 0.0}, "ground_state": {"method": "r²SCAN+rVV10", "program": "dft", "energy_above_hull_meV_per_atom": 0, "magnetic_order": "none"}, "notes_on_the_results": {"notes": ["Relaxing moves the nearest atoms: 4 Te by 0.27 Å inwards.", "The crystal's gap in r²SCAN+rVV10 is 0.30 eV, and the vacancy leaves 2.0 holes in the valence band or near it. Electrons or holes crowd the band of so small a cell, and an estimate of that, 0.25 eV, has been taken off the energy. Even so, the vacancy's energy can lie 0.5 eV from a lone one's.", "A learned potential (PET-OMat) gave DFT its first guess, and found no other low minimum by pushing the atoms around this vacancy."]}, "run_times": {"this_property": ["The learned potential PET-OMat, relaxations of a supercell with a vacancy (63 atoms, 1 defect position): 25 s on 16 vCPUs (Intel Xeon).", "r²SCAN+rVV10 relaxation in a fixed cell, 2 runs (9 k-points, 5 steps): 33 s (64 atoms) and 79 s (63 atoms) on 16 vCPUs (Intel Xeon).", "r²SCAN+rVV10 single point, 4 runs (63 atoms): from 27 s (9 k-points) to 91 s (9 k-points, spin-polarised) on 16 vCPUs, summing to 3.7 min.", "r²SCAN+rVV10 single point (8 atoms, 72 k-points): 6 s on 4 vCPUs (AMD EPYC).", "Together these used 96 vCPU-minutes.", "Its runs, timed or not, include those on the perfect crystal, but not any shared ones behind its element's energy."]}}